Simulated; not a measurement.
{"formula": "InGa7O12", "space_group": "P-1", "property": "point defect", "of": {"defect": "interstitial H"}, "method": {"name": "DD-RSH-CAM supercell at one k-point, with the atoms held where r²SCAN left them after a search in PBEsol, and corrected for its size", "program": "VASP 6.6.1, with our DFT code for the band gap and the permittivities, and pydefect 0.10.1 for the correction", "known_error": "Hydrogen's levels were 0.13 eV from measured ones on average in eight semiconductors, though in wide gaps it came out deep where a shallow state is also seen."}, "notes": ["Charges from +1 to −1 were calculated, in a supercell of 120 atoms whose images lie 9.9 Å apart. There, at one mean-value k-point, away from Γ, VASP relaxed eleven defect structures with PBEsol, and then, with r²SCAN, the best at each charge that the defect held. A relaxation stops, often at its first step in the second functional, once it is predicted to gain under 4 meV more in the first or 8 meV in the second, and that gain is counted. One that runs out of steps may have up to 50 meV left. The size correction (after Kumagai and Oba) uses a static permittivity of 9.9 to 12.3 by axis.", "Only its likeliest places were calculated, so a lower one may have been missed. Only the nearest neighbours are listed, so longer bonds may be left out.", "The remaining notes are on the crystal's structure and ground state.", "The gap in r²SCAN is typically 20 to 30% too narrow, by our tests."], "caution": "Some of these results are doubtful; see the notes after them.", "structure": {"cell": {"a": 7.648, "b": 7.747, "c": 8.508, "alpha": 72.23, "beta": 75.52, "gamma": 67.08}, "sites": [["In", "2i", 0.0227, 0.2895, 0.2882], ["Ga", "2i", 0.0923, 0.0959, 0.7071], ["Ga", "2i", 0.1645, 0.6662, 0.0469], ["Ga", "2i", 0.2274, 0.4593, 0.4589], ["Ga", "2i", 0.2801, 0.0402, 0.0355], ["Ga", "2i", 0.3498, 0.8414, 0.4509], ["Ga", "2i", 0.4175, 0.4071, 0.7948], ["Ga", "2i", 0.4774, 0.2107, 0.2099], ["O", "2i", 0.0352, 0.3173, 0.536], ["O", "2i", 0.0561, 0.2724, 0.0384], ["O", "2i", 0.1259, 0.8711, 0.1334], ["O", "2i", 0.1369, 0.8988, 0.6093], ["O", "2i", 0.2163, 0.4606, 0.6877], ["O", "2i", 0.2259, 0.4456, 0.2201], ["O", "2i", 0.3023, 0.0197, 0.8104], ["O", "2i", 0.3021, 0.0537, 0.2687], ["O", "2i", 0.3708, 0.6182, 0.8786], ["O", "2i", 0.3724, 0.6361, 0.3702], ["O", "2i", 0.4452, 0.2248, 0.4411], ["O", "2i", 0.4649, 0.1912, 0.973]], "relaxed_in": "r²SCAN", "starting_structure": "an ordered model of a disordered alloy, made by putting other elements into a structure from the Materials Project or the Crystallography Open Database and relaxing it with the learned potential PET-OMat"}, "values": {"host_band_gap_eV": 5.41, "stable_charges": [1, 0], "transition_levels": [{"charges": "+1/0", "above_valence_band_eV": 5.38, "below_conduction_band_eV": 0.03, "kind": "shallow donor"}]}, "ground_state": {"method": "r²SCAN", "program": "our DFT code", "energy_above_hull_meV_per_atom": 7, "magnetic_order": "none"}, "notes_on_the_results": {"notes": ["VASP then ran DD-RSH-CAM on three of the defect's structures and on the perfect cell, with the atoms held. Those are the states that were stable in r²SCAN or might become so, and the hybrid hasn't tested any other charge. The valence-band top is the perfect cell's highest level, moved by r²SCAN's step from its k-point to the true top, and the gap of 5.4 eV is DD-RSH-CAM's by our DFT code. DD-RSH-CAM's share of exact exchange falls from 100% at short range to 26% at long range, which is the inverse of the crystal's electronic permittivity, and is half way between at 0.3 Å.", "As the Fermi level rises through the gap, the defect's charge goes from +1 to 0. (+1/0) is shallow: no deeper state of its electron was found, and a hydrogen-like model with a calculated band mass of 0.26 free-electron masses binds it by roughly 0.03 eV. No negative state was found to be stable in the gap (though the crossing (+1/−1) lies only 0.01 eV inside the conduction band).", "Counting from the valence-band top, the study from r²SCAN's energies, in HSE06's gap of 3.9 eV, has (+1/0) shallow, about 0.03 eV from the conduction-band bottom by a hydrogen-like model.", "At a charge of +1, it has 1 O at 1.00 Å.", "In DD-RSH-CAM some of the charge is in a band at a charge of 0, so that state is left out.", "These further numbers aren't settled. A state at a charge of 0 isn't counted, since some of the charge is in a band. If it is counted, then by DD-RSH-CAM's own states, at +1, 0 and −1, (+1/0) lies 0.36 eV inside the conduction band. The energy of so spread an electron depends on the cell. At its one k-point, the perfect crystal's lowest empty level lies 0.73 eV above the conduction-band bottom, and the electron gains up to 0.42 eV by exchange with itself.", "A shallow level's depth isn't the hybrid's own, since the model takes its mass and permittivity from the study in r²SCAN. In our tests on nine oxides of Zn, Cd or main-group metals, DD-RSH-CAM's gap was always wider than the measured one, by 0.7 eV on average. So this gap may be too wide, and levels may lie nearer one edge or both than is given."]}, "run_times": {"this_property": ["Our DFT code, r²SCAN DFPT permittivity and Born charges with their ground state (40 atoms, 48 k-points, further k-points of its own for the field's response): 3.6 min on 16 vCPUs (AMD EPYC).", "Our DFT code, RPA@r²SCAN dielectric matrix at one q-point with its ground state (40 atoms, 1 k-point, 1,824 empty bands, 150 eV screening cutoff): 60 s on 16 vCPUs (AMD EPYC).", "Our DFT code, DD-RSH-CAM single point (40 atoms, 3×3×3 k-mesh): 4.1 min on 32 vCPUs (AMD EPYC).", "Our DFT code, r²SCAN single point (40 atoms, 3×3×3 k-mesh): 18 s on 4 vCPUs (Intel Xeon 6975P-C).", "Our DFT code, HSE06 single point (40 atoms, 3×3×3 k-mesh): 2.3 min on 32 vCPUs (AMD EPYC).", "Our DFT code, r²SCAN single point with band energies (40 atoms, 48 k-points, bands at 4 k-points): 41 s on 4 vCPUs (Intel Xeon 6975P-C).", "Our DFT code, r²SCAN DFPT Γ-point phonons, permittivity and Born charges with their ground state (40 atoms, 48 k-points, further k-points of its own for the field's response): 7.9 min on 16 vCPUs (AMD EPYC).", "pydefect, finite-size charge corrections, 13 runs: 2 to 3 s each on 4 vCPUs, summing to 31 s.", "Its runs, timed or not, include those on the perfect crystal, and the semilocal search for the defect's structures."]}}